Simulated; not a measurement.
{"fragment": "Cl", "formula": "Cl", "covered_by": "Si*, 25 in the cell, or 23.4 a nm²", "face": "Rh(211)", "about": "Part of a network of reactions for the thermal atomic layer deposition of Rh on itself. The slab was cut from the crystal at rev-vdW-DF2's lattice (a = 3.811 Å), and is 8.4 Å thick, with its lowest 50% of atoms held. It has (111) terraces three atoms wide, between (100) steps. In rev-vdW-DF2's tests of this slab with Cl, CO and an adatom, a finer k-mesh than the energies' moved an energy of adsorption by up to 0.02 eV (1.3%), a wider cell (where the site was the same) by 0.006 eV (0.4%), and more held layers by 0.03 eV (1.7%), where the percentages are of those energies' mean size. The clean slab has no moment in rev-vdW-DF2, but r²SCAN+rVV10 has a magnetic state that is 2 meV an atom lower, which isn't used.", "method": "Plane-wave PAW DFT in our DFT code. rev-vdW-DF2 made the structures and vibrations, from starts that learned potentials proposed, and r²SCAN+rVV10, optB88-vdW and RPBE are single points on those structures. optB88-vdW is close kin to rev-vdW-DF2, so their agreement shows little. RPBE has no dispersion, so it binds large fragments too weakly, to the slab and to each other. A star marks what is adsorbed. Energies are electronic, with no zero-point energy unless they say so. PET-MAD ran with D3 dispersion. The slab is Rh72, with its lowest 36 atoms held, in a cell of 1.07 nm² by 27.5 Å, with a dipole correction. Its k-mesh is 2×2 shifted for structures and 3×3 for energies, which are extrapolated from a Gaussian smearing of 0.2 eV. Each energy had a search for lower electronic states. rev-vdW-DF2's also tested for a magnet, and the other methods have spin only where it found one. In a bond or a structure the slab's atoms are marked (s) and the layer's (l), and z is from the slab's highest atom under the layer alone. Atoms count as bonded within 1.22 times the sum of their covalent radii plus 0.1 Å, and hollows of different stacking aren't told apart. Wavenumbers are with the slab held still, so by the reduced mass the stretch of a bond to one of its atoms is too low, by up to about half where that atom is much the lighter. The layer is held still too, so the stretch of a heavy atom's bond to one of its light atoms can be several times too low. The layer serves as the surface. Its atoms stay near their places in the lowest arrangement found in which all touch the slab, and none of the slab's moves by over about 1.8 Å. Each energy is taken against that layer alone. Whatever the equation names is added to the whole layer. Whether such a layer would form, or last at a process's temperature, isn't tested here.", "the_layer_alone_in_rev-vdW-DF2": {"copies_by_their_bonds": {"Si to 1 Rh": 9, "Si to 3 Rh": 5, "Si to 2 Rh": 5, "Si to 5 Rh": 4, "Si to 6 Rh": 2}, "contacts_of_bonding_length_between_copies": {"Si–Si": 55}, "copies_under_a_slab_atom": 2, "it_rebuilds_the_face": "It moves atoms of the slab by up to about 1.8 Å."}, "known_errors": ["Against 9 binding energies of H, O and small molecules on Ru, Rh and Ir, derived from measurements, the mean absolute error was 0.33 eV (29% of the mean size) in rev-vdW-DF2, 0.49 (43%) in r²SCAN+rVV10, 0.33 (29%) in optB88-vdW and 0.29 (25%) in RPBE. In rev-vdW-DF2, all of them were too strong. RPBE's error is mostly that of NH₃ and two alkanes, which it binds too weakly or not at all. In rev-vdW-DF2, 7 differences between them of over 0.2 eV (0.61 on average) were 25% off, and 100% had the right sign. So rev-vdW-DF2 missed our pass mark (0.2 eV and 25%, with differences under 50% off and 85% right in sign). Trends between faces are barely tested. No measured case had a halogen, a precursor or a large ligand, or was on Mo or a compound.", "That check is of clean faces. Among spectators only two values were checked, water's binding among O on Ru and CO's barrier to burning among O on Rh (with 0.44 of a layer, against the measured 0.5), and the mean absolute error was 0.18 eV (20% of the mean size) in rev-vdW-DF2, 0.33 (37%) in r²SCAN+rVV10, 0.18 (21%) in optB88-vdW and 0.27 (30%) in RPBE. These are too few for a pass.", "A lower arrangement may exist. A fragment that is no step's reactant has seldom had such a start.", "Of 161 random states and tops on covered faces, a search twice as long from another seed found one lower by over 0.1 eV for 29 (18%), by 1.12 eV at most, and only a higher one for 25. It found one for 1 of the 2 that had none.", "In 14 random cases with no spin in the narrower cells, VASP's r²SCAN+rVV10 gave the saddles' heights over their two ends within 0.008 eV of this program's on average (1.0% of their mean size), and 0.04 eV at worst."], "search": "The learned potential PET-MAD relaxed 32 starts. Another learned potential relaxed the lowest again, with more starts. DFT relaxed 4 of the proposed structures.", "reaction": "Cl(g) → Cl*", "its_energy_eV": {"covered": {"r²SCAN+rVV10": -3.37, "optB88-vdW": -3.44, "RPBE": -2.97, "signs": "agree"}, "clean": {"rev-vdW-DF2": -3.88, "r²SCAN+rVV10": -4.05, "optB88-vdW": -3.84, "RPBE": -3.4}}, "rise_from_the_clean_face_eV": {"r²SCAN+rVV10": 0.67, "optB88-vdW": 0.4, "RPBE": 0.43, "signs": "agree"}, "in_rev-vdW-DF2": {"bonded": "Cl to 1 Si", "bonded_on_the_clean_face": "Cl to 2 Rh", "bonds_to_the_slab_Å": {"Cl1–Si(l)": [2.1]}, "bader_charge_e": -0.74, "work_function_eV": {"the_layer_alone": 4.72, "with_it": 4.91}, "structure_Å": "Cl1 0.00 0.00 3.96; Si(l) -0.79 -0.86 2.22"}, "doubts": ["Some of these results are doubtful; see the notes after them."], "notes_on_the_results": {"doubts": ["Cl* moves distant atoms of the slab or the layer by up to 1.39 Å, so its energy may include a change of the face itself.", "In rev-vdW-DF2 1 of 4 starts of Cl* didn't stay as they were. The lowest of those moved an atom of the surface by 1.9 Å, 2.07 eV below the given state, which may be short-lived."]}, "run_times": ["a search for a fragment's layers with the learned potential PET-MAD (97 atoms): 4,339 s on 16 vCPUs (AMD EPYC).", "anneals by molecular dynamics, and relaxations with a learned potential, and not DFT (97 atoms): 115 s on one shared H100.", "relaxations with a learned potential, and not DFT, 2 runs (97 to 98 atoms): 2 to 12 s each on one shared H100.", "rev-vdW-DF2 relaxation of a slab in our DFT code, 9 runs (97 to 98 atoms): 125 to 634 s each on 16 vCPUs (AMD EPYC, Intel Xeon).", "rev-vdW-DF2 single point on a slab in our DFT code, with a search for lower electronic states, 6 runs (97 to 98 atoms): 32 to 1,353 s each on 16 vCPUs (AMD EPYC, Intel Xeon).", "a search for a fragment's poses with the learned potential PET-MAD (98 atoms): 292 s on 16 vCPUs (AMD EPYC).", "r²SCAN+rVV10 single point on a slab in our DFT code, with a search for lower electronic states, 3 runs (97 to 98 atoms): 192 to 436 s each on 16 vCPUs (AMD EPYC, Intel Xeon).", "optB88-vdW single point on a slab in our DFT code, with a search for lower electronic states, 3 runs (97 to 98 atoms): 70 to 188 s each on 16 vCPUs (AMD EPYC, Intel Xeon).", "RPBE single point on a slab in our DFT code, with a search for lower electronic states, 3 runs (97 to 98 atoms): 47 to 98 s each on 16 vCPUs (AMD EPYC).", "rev-vdW-DF2 force constants of an adsorbate by finite differences in our DFT code (98 atoms): 423 s on 16 vCPUs (Intel Xeon)."]}